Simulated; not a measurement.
{"formula": "Rb4Th2(P2Se6)3", "space_group": "P-1", "property": "point defect", "of": {"defect": "P vacancy", "site": ["P", "2i", 0.2154, 0.085, 0.8512]}, "method": {"name": "r²SCAN+rVV10 supercell at one k-point, searched from several starting structures in PBEsol, corrected for its size, and set against HSE06's band edges", "program": "VASP 6.6.1, with our DFT code for the band edges and the permittivity, and pydefect 0.10.1 for the correction"}, "notes": ["The remaining notes are on the crystal's structure and ground state.", "A measured crystal that otherwise matches it is reported with a distortion to a lower symmetry, which the calculated one lacks.", "The gap in r²SCAN+rVV10 is typically 20 to 30% too narrow, by our tests."], "caution": "Some of these results are doubtful; see the notes after them.", "values": {"host_band_gap_eV": 2.33, "stable_charges": [1, -1], "further_charges_may_be_stable": true, "transition_levels": [{"charges": "+1/-1", "above_valence_band_eV": 1.2, "below_conduction_band_eV": 1.14}], "formation_energy_with_fermi_level_at_valence_band_top_eV": {"+3": 0.67, "+2": 0.75, "+1": -0.03, "0": 1.23, "-1": 2.36}, "formation_energy_with_fermi_level_in_mid_gap_eV": 1.14, "growth_for_these_energies": {"favours_the_defect": "most", "chemical_potentials_from_elements_at_0_K_eV": {"P": -0.61}, "in_equilibrium_with": ["solid Rb₇Th₂P₆Se₂₁ from the Materials Project", "solid RbTh₂Se₆ from the Materials Project", "solid Rb₃PSe₁₆ (structure by analogy)"]}, "opposite_growth": {"chemical_potentials_from_elements_at_0_K_eV": {"P": 0.0}, "in_equilibrium_with": ["elemental P"], "adds_to_formation_energy_eV": 0.61}, "capture_of_a_carrier": {"charge_before": 0, "captures": "electron", "zero_phonon_line_eV": 1.2, "relaxation_energy_eV": 0.64, "mean_phonon_energy_meV": 18, "huang_rhys_factor": 35.9, "classical_barrier_to_nonradiative_capture_eV": 0.13, "emission_peak_if_radiative_eV": 0.57, "emission_width_at_300_K_eV": 0.44}}, "structure": {"cell": {"a": 10.3, "b": 10.546, "c": 16.693, "alpha": 90.4, "beta": 107.74, "gamma": 91.85}, "sites": [["Rb", "2i", 0.0239, 0.2521, 0.0321], ["Rb", "2i", 0.2585, 0.3186, 0.3705], ["Rb", "2i", 0.296, 0.8296, 0.6522], ["Rb", "2i", 0.4541, 0.7394, 0.9597], ["Th", "2i", 0.1948, 0.7755, 0.2784], ["Th", "2i", 0.2266, 0.2813, 0.6705], ["P", "2i", 0.0444, 0.9579, 0.7739], ["P", "2i", 0.0704, 0.5764, 0.4906], ["P", "2i", 0.2154, 0.085, 0.8512], ["P", "2i", 0.2739, 0.5695, 0.1218], ["P", "2i", 0.4599, 0.4948, 0.2152], ["P", "2i", 0.4911, 0.9285, 0.4466], ["Se", "2i", 0.0053, 0.9419, 0.351], ["Se", "2i", 0.0126, 0.2454, 0.4858], ["Se", "2i", 0.0313, 0.5647, 0.3518], ["Se", "2i", 0.0996, 0.7644, 0.7789], ["Se", "2i", 0.1105, 0.2711, 0.8271], ["Se", "2i", 0.1139, 0.0019, 0.1673], ["Se", "2i", 0.1237, 0.5171, 0.1871], ["Se", "2i", 0.2448, 0.4886, 0.0001], ["Se", "2i", 0.2734, 0.0296, 0.9793], ["Se", "2i", 0.2725, 0.5155, 0.5657], ["Se", "2i", 0.2945, 0.1129, 0.5379], ["Se", "2i", 0.2959, 0.7768, 0.1279], ["Se", "2i", 0.3574, 0.4507, 0.8195], ["Se", "2i", 0.3692, 0.7668, 0.4687], ["Se", "2i", 0.3741, 0.0831, 0.7886], ["Se", "2i", 0.3789, 0.0112, 0.3269], ["Se", "2i", 0.4181, 0.2947, 0.2186], ["Se", "2i", 0.468, 0.6175, 0.3277]], "relaxed_in": "r²SCAN+rVV10", "starting_structure": "a measured one from the Crystallography Open Database"}, "ground_state": {"method": "r²SCAN+rVV10", "program": "our DFT code", "energy_above_hull_meV_per_atom": 0, "magnetic_order": "none"}, "notes_on_the_results": {"notes": ["Charges from +3 to −1 were calculated, in a supercell of 60 atoms whose images lie 10.3 Å apart. There, at one mean-value k-point, away from Γ, VASP relaxed 18 defect structures with PBEsol, and then, with r²SCAN+rVV10, the best at each charge that the defect held. A relaxation stops, often at its first step in the second functional, once it is predicted to gain under 4 meV more in the first or 8 meV in the second, and that gain is counted. One that runs out of steps may have up to 50 meV left. The size correction (after Kumagai and Oba) uses a static permittivity of 9.2 to 11.9 by axis. Of three sites it is on the one that is lowest at a charge of +1, by 0.33 and 0.48 eV in PBEsol. Its other charges were started only there, and on another site its levels may differ. Of the twelve sites that P has, only three were calculated.", "Aligned by the mean electrostatic potential, HSE06's valence-band top lies 0.29 eV below r²SCAN+rVV10's, and its conduction-band bottom 0.26 eV above r²SCAN+rVV10's, whose gap is 1.78 eV with the supercell's settings. These values leave out spin–orbit coupling, which hardly changes the ground state's gap. Unless it is said below, a deep level stays put while those edges move, so its depth changes by that edge's shift.", "The level (+1/−1) takes more than one electron at once, but there the charge 0 lies 0.07 eV higher, so near that a negative U isn't shown.", "At a charge of +1, one Se atom nearby moves 2.2 Å, into the empty site, and then has 1 P at 2.26 Å and 1 Se at 2.43 Å, while one other Se atom moves 1.6 Å, and 5 atoms have between them formed 1 P–Se bond of 2.26 Å and 3 Se–Se bonds of 2.43 to 2.88 Å. At a charge of −1, one Se atom nearby moves 1.7 Å towards the site, and then has 1 P at 2.32 Å and 1 Se at 2.33 Å.", "At a charge of +3 it or the atoms near it can rearrange, but the best such structure that was found misses being stable by 0.70 eV where it comes nearest: one Se atom nearby moves 2.0 Å, and then has 2 Se at 2.29 to 2.40 Å, while one other Se atom moves 1.9 Å towards the site, and 6 atoms have between them formed 1 P–Se bond of 2.17 Å and 3 Se–Se bonds of 2.29 to 2.40 Å.", "At a charge of 0 the defect can capture an electron from the conduction-band bottom, which frees 1.20 eV. The atoms then move, by 10.7 amu^½ Å in mass-weighted distance, and give 0.64 eV to phonons, so the emission peaks at 0.57 eV. Of that relaxation, 0.08 eV is the correction for the cell's size, mostly for the ions' polarisation beyond it. The motion and its forces are only those within the cell. By the forces that set off that motion, the phonons' mean energy is 18 meV, and so the Huang–Rhys factor is 36. That makes the band 0.25 eV wide at half its height in the cold, and 0.44 eV at 300 K. The two states' parabolas cross 0.13 eV up, which is the classical barrier to capture without light. Any error in HSE06's gap passes into these energies. This capture is at the level (0/−1), 1.13 eV above the valence-band top and 1.20 eV below the conduction-band bottom. That isn't among the levels above, since the state at a charge of 0 misses being stable by 0.07 eV where it comes nearest. In that state, with one unpaired electron and 71% of the atoms' spin on two Se, one Se atom nearby moves 1.8 Å, into the empty site, and then has 1 Se at 2.32 Å and 1 P at 2.34 Å. Stiff modes rule the phonons' mean energy, so the Huang–Rhys factor is a lower bound. The electron is taken from its band's edge, though by this method it first traps itself in this crystal, by perhaps 0.33 eV, which would lower the zero-phonon line by as much. In our tests in GaN, this method's emission peaks were 0.15 to 0.9 eV too low.", "Much of the conduction-band bottom lies on Th, whose 5f levels r²SCAN+rVV10 misplaces, so the defect's levels are less sure than usual.", "With the Fermi level less than 0.03 eV above the valence-band top its energy is below zero, so it would form until it had pushed the Fermi level back.", "At a charge of +2, where it isn't stable, the last carriers may be the band's own, which only so small a cell holds near the defect. Only the nearest neighbours are listed, so longer bonds may be left out.", "The remaining notes are on the crystal's structure and ground state.", "The crystal's relaxation began in space group P1 with 60 atoms in the primitive cell, and ended within 0.03 Å of the higher symmetry of space group P-1."], "on_the_method": {"known_error": "This sort of defect wasn't checked systematically, but donors' levels deeper than 0.1 eV were 0.4 eV from measured ones on average, and anion vacancies' 0.6 eV; formation energies were 0.5 eV off for Schottky and Frenkel pairs, nearly all in halides, and a like calculation of neutral oxygen vacancies was 0.8 eV off."}}, "run_times": {"this_property": ["Our DFT code, r²SCAN single point (60 atoms, 9 k-points): 5 s on one H100 GPU.", "Our DFT code, r²SCAN single point (60 atoms, 24 k-points): 73 s on 16 vCPUs (Intel Xeon).", "Our DFT code, r²SCAN single point with band energies, 4 runs (60 atoms): from 32 s (12 k-points, bands at 4 k-points) to 3.4 min (9 k-points, bands at 15 k-points) on 16 vCPUs (AMD EPYC), summing to 7.5 min.", "Our DFT code, HSE06 single point with band energies (60 atoms, 4 k-points, bands at 3 k-points): 37 min on 32 vCPUs (AMD EPYC).", "Our DFT code, r²SCAN DFPT Γ-point phonons, permittivity and Born charges with their ground state (60 atoms, 12 k-points, further k-points of its own for the field's response): 35 s on one H100 GPU.", "pydefect, finite-size charge corrections, 21 runs: 2 to 3 s each on 4 vCPUs, summing to 47 s.", "Its runs, timed or not, include those on the perfect crystal, and any on an element, but not those behind its hull of competing phases."]}}